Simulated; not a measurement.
{"formula": "Li3Nd2(BO3)3", "space_group": "P2_1/c", "property": "band gap", "method": {"name": "HSE06, without phonons or spin–orbit coupling", "program": "our DFT code"}, "notes": ["HSE06's band edges were sought on its k-mesh, at points where the ground state's bands lie at or near their edges, and where its own levels pointed to a narrower gap. So a place that symmetry doesn't fix is usually taken from those bands, and is only rough.", "Real 4f levels can lie within the gap, and absorb light below it.", "Coordinates of k are in the reciprocal axes of the conventional cell.", "The remaining notes are on the crystal's structure and ground state.", "Nd is calculated as trivalent, with its 4f electrons held in the core, so their moment and levels are left out. Its PAW file is pslibrary's, regenerated with an added f projector that was set by agreement with VASP."], "values": {"band_gap_eV": 6.47, "gap_type": "indirect", "valence_top_at": "Γ", "conduction_bottom_at": "near k = (0.36, 0, −0.49)", "least_direct_gap_eV": 6.5, "least_direct_gap_at": "near k = (0.2, 0, −0.16)"}, "structure": {"cell": {"a": 5.773, "b": 14.114, "c": 9.341, "beta": 113.05}, "sites": [["Li", "4e", 0.0515, 0.1113, 0.2088], ["Li", "4e", 0.4236, 0.6657, 0.4953], ["Li", "4e", 0.4174, 0.2151, 0.2094], ["Nd", "4e", 0.0587, 0.6641, 0.6922], ["Nd", "4e", 0.3467, 0.0027, 0.6595], ["B", "4e", 0.1134, 0.6768, 0.0176], ["B", "4e", 0.2634, 0.0146, 0.0136], ["B", "4e", 0.3841, 0.1636, 0.4715], ["O", "4e", 0.045, 0.5945, 0.9311], ["O", "4e", 0.0922, 0.7376, 0.4447], ["O", "4e", 0.1542, 0.0068, 0.8539], ["O", "4e", 0.212, 0.6694, 0.1776], ["O", "4e", 0.3102, 0.1025, 0.0815], ["O", "4e", 0.3205, 0.2426, 0.3786], ["O", "4e", 0.3247, 0.5655, 0.6052], ["O", "4e", 0.3346, 0.0745, 0.4064], ["O", "4e", 0.4939, 0.169, 0.6313]], "relaxed_in": "r²SCAN", "starting_structure": "a measured one from the Crystallography Open Database"}, "ground_state": {"method": "r²SCAN", "program": "our DFT code", "energy_above_hull_meV_per_atom": 0, "band_gap_eV": 5.3, "magnetic_order_without_4f_moments": "none"}, "notes_on_the_results": {"on_the_method": {"known_error": "In our tests on 19 crystals other than halides to which it gave over 6 eV, HSE06 missed the measured gap, mostly an edge of absorption, by 0.65 eV on average, and was usually too narrow."}}, "run_times": {"this_property": ["Our DFT code, HSE06 single point with band energies (68 atoms, 8 k-points, bands at 9 k-points): 8.6 min on 32 vCPUs (AMD EPYC)."]}}